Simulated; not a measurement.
{"formula": "Ce3MnGaS7", "space_group": "P6_3", "property": "lattice thermal conductivity", "of": {"temperature_K": 300}, "method": {"name": "the phonons' Boltzmann equation with three-phonon, four-phonon and isotope scattering but none by spins, and wave-like tunnelling between branches, on forces from r²SCAN", "program": "The DFT code, phono3py 4.13 and FourPhonon 1.3, with our own scripts for the force constants", "known_error": "In our test of r²SCAN near 300 K on 44 crystals that are bonded in three dimensions, it lay typically 13% above single crystals' measured values and 50% above polycrystals', and one in ten was off by a factor of 2. None of those was a metal or a magnet, or held hydrogen."}, "notes": ["The crystal is taken as perfectly ordered, and any mixing of its elements on one kind of site, as in a solid solution, would usually lower the conductivity, and greatly if their masses differ widely.", "The conductivity is a mean over directions, for the perfect lattice as it is at 0 K, whether or not that survives to this temperature.", "The force constants were fitted to the forces in 58 randomly displaced supercells, with Born charges found by perturbation theory with PBEsol+U, on the crystal as relaxed in that, with a U of 4 eV on Ce and 3.9 eV on Mn.", "The forces are those of the antiferromagnetic state that was calculated, at 0 K. Heat that the spins carry is left out, and so is their scattering of phonons. That scattering would lower the lattice's part, above all where the spins are disordered. In our test at 300 K, MnF₂, MnO and MnTe, and NiO and Fe₂O₃ with a U, came out at 0.7 to 1.4 times their measured conductivities, but Cr₂O₃ at 3.4 times.", "The strongest bonds set the cubic forces' share, which says little of a loosely held atom.", "The carriers' medians are weighted by the heat that each mode carries, and that of the free path needn't be the product of the other two. These medians follow whichever modes still carry the heat, so more scattering can raise them.", "Branches are counted from the lowest at each wavevector.", "The phonons' mesh has 225 wavevectors, and a listed mode's share of the heat is that of all its equivalent wavevectors together. The modes nearest Γ also stand for the longer waves that the mesh misses, so their shares, and those of the lowest frequencies, depend on the mesh.", "Tunnelling between branches is in the conductivity, and is left out of the shares of the heat and of the medians.", "An element's sites are numbered in the order in which the structure lists them.", "The heat capacity and the diffusivity too are the vibrations' alone.", "Wavevectors q are in the reciprocal axes of the conventional cell.", "The remaining notes are on the crystal's structure and ground state.", "r²SCAN leaves the 4f electron of trivalent Ce at the Fermi level, which can make an insulator a metal. A partly filled 4f shell has several states in r²SCAN, and a calculation can end in one that is up to 0.1 eV per atom above the lowest.", "r²SCAN can choose the wrong magnetic order, or give one to a crystal that really has none."], "caution": "Some of these results are doubtful; see the notes after them.", "values": {"conductivity_W_per_m_K": 1.8, "conductivity_by_axis_W_per_m_K": {"a": 1.5, "b": 1.5, "c": 2.3}, "isotopically_pure_conductivity_W_per_m_K": 1.8, "conductivity_in_100_nm_grains_W_per_m_K": 1.2, "conductivity_by_axis_within_one_100_nm_grain_W_per_m_K": {"a": 1.0, "b": 1.0, "c": 1.6}, "frequency_below_which_heat_is_carried_in_100_nm_grains_cm-1": {"50%": 40, "90%": 109}, "percent_of_heat_by_the_lowest_three_branches_in_100_nm_grains": 70, "lattice_thermal_diffusivity_mm2_per_s": 1.0, "isochoric_heat_capacity_MJ_per_m3_K": 1.7, "heat_carriers": {"median_free_path_nm": 48, "median_speed_km_per_s": 2.4, "median_lifetime_ps": 15, "percent_of_heat_capacity_that_carries_half_the_heat": 0.41}, "frequency_below_which_heat_is_carried_cm-1": {"50%": 34, "90%": 78}, "percent_of_heat_by_frequency_cm-1": {"0 to 40": 61, "40 to 60": 21, "60 to 80": 8, "80 to 100": 2, "100 to 120": 2, "120 to 140": 1, "over 140": 5}, "percent_of_heat_by_branch": {"1": 29, "2": 24, "3": 27, "4": 2, "5": 2, "6": 2, "7 to 72": 13}, "modes_that_carry_the_most_heat": [{"branch": 3, "at": "q = (1/5, 0, 1/9)", "equivalent_wavevectors": 12, "frequency_cm-1": 44, "speed_km_per_s": 4.0, "lifetime_ps": 14, "percent_of_heat": 8.9}, {"branch": 3, "at": "q = (1/5, 0, 0)", "equivalent_wavevectors": 6, "frequency_cm-1": 34, "speed_km_per_s": 3.9, "lifetime_ps": 22, "percent_of_heat": 8.8}, {"branch": 1, "at": "q = (1/5, 0, 1/9)", "equivalent_wavevectors": 12, "frequency_cm-1": 21, "speed_km_per_s": 2.1, "lifetime_ps": 36, "percent_of_heat": 6.8}, {"branch": 3, "at": "q = (0, 0, 1/9)", "equivalent_wavevectors": 2, "frequency_cm-1": 25, "speed_km_per_s": 4.1, "lifetime_ps": 57, "percent_of_heat": 6.7}, {"branch": 1, "at": "q = (1/5, 0, 0)", "equivalent_wavevectors": 6, "frequency_cm-1": 20, "speed_km_per_s": 2.5, "lifetime_ps": 38, "percent_of_heat": 6.2}, {"branch": 2, "at": "q = (1/5, 0, 1/9)", "equivalent_wavevectors": 12, "frequency_cm-1": 26, "speed_km_per_s": 2.5, "lifetime_ps": 23, "percent_of_heat": 5.9}, {"branch": 2, "at": "q = (1/5, 0, 0)", "equivalent_wavevectors": 6, "frequency_cm-1": 21, "speed_km_per_s": 2.7, "lifetime_ps": 32, "percent_of_heat": 5.9}, {"branch": 1, "at": "q = (1/5, 0, 2/9)", "equivalent_wavevectors": 12, "frequency_cm-1": 33, "speed_km_per_s": 2.3, "lifetime_ps": 17, "percent_of_heat": 3.1}], "heat_capacity_weighted_anharmonic_linewidth_percent_of_frequency": 2.7, "cubic_forces_at_classical_thermal_displacements_percent_of_harmonic": 18, "four_phonon_percent_of_heat_carrying_phonons_scattering": 5, "tunnelling_percent_of_conductivity": 13}, "structure": {"cell": {"a": 10.128, "c": 6.079}, "sites": [["Ce", "6c", 0.1438, 0.3755, 0], ["Mn", "2a", 0, 0, 0.2903], ["Ga", "2b", "1/3", "2/3", 0.4186], ["S", "2b", "1/3", "2/3", 0.7872], ["S", "6c", 0.0923, 0.2356, 0.5495], ["S", "6c", 0.0974, 0.5788, 0.2696]], "relaxed_in": "r²SCAN", "starting_structure": "a calculated one from the Open Quantum Materials Database"}, "ground_state": {"method": "r²SCAN", "program": "dft", "energy_above_hull_meV_per_atom": 0, "magnetic_order": "antiferromagnetic", "kind_of_order_is_decided_in_this_method": false}, "notes_on_the_results": {"notes": ["The conductivity would be 5% higher without four-phonon scattering, and unchanged in the relaxation-time approximation.", "Our own correction for the longest sound waves, which phono3py's mesh samples poorly, gives 18% of the conductivity.", "The grains' walls are taken to scatter every phonon. The conductivity in grains includes 0.24 W/(m K) of tunnelling, which was calculated again with the walls' scattering added to the modes' widths. The values by axis within one grain include tunnelling.", "Tunnelling isn't calculated again for the mean values without four-phonon scattering and with one isotope of each element, but is held at 0.24 W/(m K).", "By the fitted force constants, the lowest optical mode at Γ is 50 cm⁻¹, moving the atoms mostly perpendicular to c, with 81% of its kinetic energy on Ce and 16% on S (10% on S2); and the lowest mode of the waves that double the cell, at M, is 42 cm⁻¹, moving the atoms mostly perpendicular to c, with 72% of its kinetic energy on Ce and 20% on S (11% on S3). A mode can be low because its atoms are heavy, so these shares needn't show which atom is held most loosely.", "The fitted force constants give no imaginary phonon.", "Its stability wasn't tested further by a spectrum from frozen waves.", "The remaining notes are on the crystal's structure and ground state.", "The magnetic order is undecided, since the lowest states are too close to rank with confidence.", "Beside the open 4f shell of trivalent Ce, the gap in r²SCAN usually opens at the 4f levels, and one of this size was typically a third of HSE06's in our tests."]}, "run_times": {"this_property": ["Drawing of randomly displaced supercells: 2 s on 4 vCPUs (AMD EPYC).", "r²SCAN single point, 62 runs (spin-polarised): from 87 s (72 atoms, 4 k-points) to 27 min (120 atoms, 12 k-points) on 16 vCPUs, summing to 4.8 h.", "PBEsol+U single point, with its SCF unconverged (24 atoms, 36 k-points, spin-polarised): 9.2 min on 4 vCPUs (AMD EPYC).", "PBEsol+U single point, 2 runs (24 atoms, spin-polarised): 2.8 min (112 k-points) and 6.5 min (36 k-points) on 16 vCPUs (AMD EPYC).", "PBEsol+U single point, 3 runs (24 atoms, spin-polarised): from 59 s (16 k-points, light settings) to 3.4 min (36 k-points) on 4 vCPUs, summing to 5.4 min.", "PBEsol+U search for the lowest filling of the orbitals, 2 runs (24 atoms, 12 k-points, spin-polarised, light settings): 85 s to 8.7 min each on 4 vCPUs (AMD EPYC).", "PBEsol+U relaxation (24 atoms, 36 k-points, spin-polarised, 8 steps): 7.6 min on 16 vCPUs (AMD EPYC).", "PBEsol+U single point with band energies, 4 runs (24 atoms, 112 k-points, spin-polarised): from 1.7 min (bands at 21 k-points) to 3.0 min (bands at 88 k-points) on 16 vCPUs (AMD EPYC), summing to 8.9 min.", "PBEsol+U DFPT permittivity and Born charges with their ground state (24 atoms, 45 k-points, 288-point k-mesh for the field's response in a reduced basis, spin-polarised): 15 min on 32 vCPUs (Intel Xeon).", "phono3py and FourPhonon, phonon Boltzmann transport with three-phonon scattering and randomly sampled four-phonon processes, after a fit of force constants to given forces (24 atoms, 225 three-phonon q-points): 3.2 min on 16 vCPUs (AMD EPYC).", "Together these used 94 vCPU-hours."]}}